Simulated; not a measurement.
{"formula": "Hg2ReO5", "space_group": "P-1", "property": "refractive index and optical absorption", "method": {"name": "r²SCAN+rVV10 by independent particles, moved to HSE06's gap, without excitons, local fields, phonons or spin–orbit coupling", "program": "dft", "known_error": "In our tests on 54 crystals with direct gaps over 1.2 eV, it missed the refractive index measured below the gap by 3% on average, while Abbe numbers were about a quarter too high, and absorption near the edge was often only half the measured."}, "notes": ["Local fields would lower the index and the absorption most for light polarised perpendicular to its layers. In our tests on four layered semiconductors, that index less the one within the layers was 0.2 to 0.6 too high, so a large birefringence may be half the real one, and a small one many times too small or of the wrong sign. If p, d or f levels of Hg and Re form a band edge, spin–orbit coupling mixes them, which can brighten a weak or forbidden transition, though not one that parity forbids, and can shrink the spread between polarisations.", "The onsets share the error of HSE06's gap. In our tests on 25 oxides of early transition metals to which it gave 2 to 4 eV, HSE06 missed the measured gap, mostly an edge of absorption, by 0.4 eV on average, and was usually too wide.", "Coordinates of k are in the reciprocal axes of the conventional cell.", "The remaining notes are on the crystal's structure and ground state.", "The gap in r²SCAN+rVV10 is typically 20 to 30% too narrow, by our tests."], "values": {"refractive_index_at_long_wavelengths": 2.15, "electronic_permittivity": 4.62, "refractive_index_at_589_nm": 2.25, "refractive_index_at_589_nm_by_polarisation": {"at 50° from c": 2.15, "at 33° from a": 2.18, "another way at 50° from c": 2.41}, "birefringence_at_long_wavelengths": 0.186, "birefringence_at_589_nm": 0.26, "abbe_number": null, "onset_of_direct_absorption_at_1_per_μm_eV": 2.85, "onset_above_band_gap_eV": 0.45, "onset_of_direct_absorption_at_10_per_μm_eV": 3.6, "direct_absorption_at_589_nm_per_μm": 0, "efficiency_of_an_ideal_solar_cell_0.5_μm_thick_by_direct_absorption_percent": 6.0}, "structure": {"cell": {"a": 7.762, "b": 8.936, "c": 8.973, "alpha": 113.8, "beta": 90.5, "gamma": 101.75}, "sites": [["Hg", "1a", 0, 0, 0], ["Hg", "1e", 0.5, 0.5, 0], ["Hg", "2i", 0.1239, 0.0669, 0.3891], ["Hg", "2i", 0.1485, 0.6868, 0.0304], ["Hg", "2i", 0.1986, 0.3024, 0.6745], ["Re", "2i", 0.2215, 0.5007, 0.3579], ["Re", "2i", 0.4085, 0.9626, 0.7668], ["O", "2i", 0.0257, 0.8777, 0.1469], ["O", "2i", 0.113, 0.6175, 0.2905], ["O", "2i", 0.1225, 0.2897, 0.2482], ["O", "2i", 0.207, 0.5526, 0.5639], ["O", "2i", 0.2434, 0.4754, 0.9282], ["O", "2i", 0.247, 0.9118, 0.6106], ["O", "2i", 0.3113, 0.9271, 0.9273], ["O", "2i", 0.4399, 0.5373, 0.3193], ["O", "2i", 0.4378, 0.1573, 0.3049], ["O", "2i", 0.4898, 0.8259, 0.1696]], "relaxed_in": "r²SCAN+rVV10", "starting_structure": "a calculated one from the Materials Project"}, "ground_state": {"method": "r²SCAN+rVV10", "program": "dft", "energy_above_hull_meV_per_atom": 6, "magnetic_order": "none"}, "notes_on_the_results": {"notes": ["Every transition is moved up by 0.74 eV, which makes the least direct gap 2.60 eV, as in HSE06. The band gap in HSE06 is 2.40 eV, and without phonons nothing is absorbed between the two.", "The transition across r²SCAN+rVV10's least direct gap, at the zone-boundary point k = (0, 0, 0.5), is forbidden or nearly so: its Kane energy 2|p|²/m is under 0.01 eV. The first transition at that point whose mean Kane energy is 1 eV or more lies 0.65 eV higher.", "Some polarisation reaches 1 per μm at 2.73 eV, and at 3.66 eV all of them do, a spread of 0.94 eV. The first polarisation lies at 49° from c and the last at 25° from a, 90° apart.", "Up to 10 eV, the mean ε₂, smoothed by 0.1 eV, has peaks of 6.8 at 5.9 eV and 4.9 at 8.1 eV.", "The mean index rises by 0.1003 from 656 to 486 nm, for an Abbe number of 12.5, which doesn't count, since the crystal absorbs at or near those wavelengths.", "Sunlight (AM1.5G) offers 7.5 mA/cm² above the band gap of 2.40 eV, of which a film 500 nm thick on a mirror, with no reflection at its front, absorbs 3.2 by direct transitions. With only the radiative loss of a perfect absorber with that gap, a film's efficiency would be 6.0%."]}, "run_times": {"this_property": ["HSE06 single point with band energies (32 atoms, 18 k-points, bands at 6 k-points): 37 s on 32 vCPUs (AMD EPYC).", "r²SCAN+rVV10 single point with independent-particle optics (32 atoms, 36 k-points, 301 bands, k·p interpolation between the k-points): 85 s on 16 vCPUs (AMD EPYC).", "r²SCAN+rVV10 single point with independent-particle optics (32 atoms, 36 k-points, 1 k-point for the optics, 69 empty bands): 43 s on 16 vCPUs (AMD EPYC).", "Together these used 54 vCPU-minutes."]}}